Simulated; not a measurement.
{"formula": "Ag3AsO4", "space_group": "R3c", "property": "relaxed structure and formation energy", "method": {"name": "r²SCAN", "program": "dft", "known_error": "On oxides and halides in our tests, it missed measured formation enthalpies by 0.07 eV per atom and volumes by 1% on average. Its competing phases and elements may have used any of our builds. Put on one zero, their energies agreed within 0.13 meV per atom in nine of ten, but about one magnetic run in fifty ended in another state."}, "notes": ["A learned potential took the relaxation's first steps, and DFT finished it. No distortion of lower symmetry was looked for, except any that an order of spins or orbitals brings, so the crystal may be unstable against one.", "The hull is built from a list of measured and predicted phases of these elements, in the same method. Most of those were relaxed by a learned potential and then loosely by DFT, which in a few left the potential's cell as it was.", "In our tests the cohesive energies of 22 transition metals missed by 0.4 eV per atom on average, and a compound carries its elements' errors in proportion.", "A label such as O1 counts that element's sites, in the structure's order.", "The formation energy is relative to fcc Ag, black As (not its usual form) and O₂ molecules.", "The relaxed crystal is itself among the listed phases, one from the Materials Project.", "r²SCAN puts Cu's and Ag's filled d levels too high, so such a compound's gap is typically 0.8 to 1.5 eV too narrow, and can close."], "caution": "Some of these results are doubtful; see the notes after them.", "structure": {"cell": {"a": 8.695, "c": 10.609}, "sites": [["Ag", "18b", 0.0305, 0.2667, 0], ["As", "6a", 0, 0, 0.237], ["O", "6a", 0, 0, 0.396], ["O", "18b", 0.2123, 0.0951, 0.1814]], "relaxed_in": "r²SCAN", "before_relaxation": {"source": "a calculated one from the Alexandria database", "space_group": "R3c", "cell": {"a": 8.879, "c": 10.741}, "sites": [["Ag", "18b", 0.0286, 0.2662, 0], ["As", "6a", 0, 0, 0.2384], ["O", "6a", 0, 0, 0.3989], ["O", "18b", 0.2126, 0.0937, 0.1826]]}}, "values": {"formation_energy_eV_per_atom": -0.75, "energy_above_hull_meV_per_atom": 7, "cohesive_energy_eV_per_atom": 3.6, "band_gap_eV": 0.39, "gap_is_direct": false, "least_direct_gap_eV": 0.51, "density_g_per_cm3": 6.63, "volume_Å3_per_atom": 14.47, "magnetic_order": "none", "dimensions_of_bonding": 3, "is_polar": true, "nearest_neighbours_Å": {"As–O": 1.69, "Ag–O": 2.27}, "neighbours": {"Ag": "4 O at 2.27 to 2.53 Å and 2 Ag at 3.07 Å [AgO₄, with angles of 90 to 166°]", "As": "4 O (1 at 1.69 and 3 at 1.71 Å) [AsO₄ tetrahedron]", "O1": "1 As at 1.69 Å and 3 Ag at 2.46 Å", "O2": "1 As at 1.71 Å and 3 Ag (1 at 2.27, 1 at 2.29 and 1 at 2.53 Å)"}, "lowest_mixture_of_other_formulas": [{"formula": "Ag2AsO4", "space_group": "Fddd", "share_of_atoms": 0.875, "formation_energy_eV_per_atom": -0.79, "structure_is_by_analogy": true}, {"formula": "Ag", "share_of_atoms": 0.125}], "energy_above_that_mixture_meV_per_atom": -59}, "measured": ["Measured on Ag3AsO4 (P-43n): band gap 1.55 eV (powder, diffuse reflectance).", "Measured on Ag3AsO4 (P-43n): band gap 1.6 eV (powder).", "Measured on Ag3AsO4 (phase not stated): density 6.657 g/cm³ (298 K, cubic).", "Measured on Ag3AsO4 (P-43n): density 6.657 g/cm³.", "Measured on Ag3AsO4 (P-43n): formation enthalpy -634 kJ/mol (at 298 K).", "Measured on Ag3AsO4 (cubic, P-43n): formation enthalpy -634 kJ/mol (298 K).", "Measured on Ag3AsO4 (cubic, P-43n): formation enthalpy -634 kJ/mol, or -0.821 eV/atom (298 K).", "Measured on Ag3AsO4 (P-43n): volume 14.31 Å³/atom (diffraction)."], "notes_on_the_results": {"notes": ["With a gap as narrow as this crystal's, r²SCAN can put the wrong valley lowest, as it does in Ge.", "Through its 4 O, Ag shares corners with 8 Ag (Ag–O–Ag 94 to 112°) and 4 As. Through its 4 O, As shares corners with 12 Ag.", "The crystal lies 7 meV per atom above another structure of this formula, one built by analogy with a form of Ag₃VO₄, in space group C2/c. That structure has a formation energy of −0.757 eV per atom and 14.7 Å³ per atom, and is listed with 16 atoms in its primitive cell. On its own mesh of k-points, that structure's gap is 0.4 eV in r²SCAN (a full calculation, which looks between those k-points, may find it up to 1 eV narrower, or closed).", "Another structure of this formula, one from the Materials Project in space group P-43n, lies 1 meV per atom above the crystal, which counts as a tie, and has nearly the same volume.", "No lower state came from starting with parallel or opposed spins.", "The band gap is indirect, from the zone-boundary point k = (0.5, 0.5, 0) to Γ. The least direct gap lies at Γ. Here k is in the reciprocal axes of the conventional cell."]}, "run_times": {"relaxation_and_ground_state": ["The learned potential PET-MAD, first guess at the structure, which DFT may not use (16 atoms): 20 s on 4 vCPUs (AMD EPYC).", "r²SCAN single point, 5 runs (16 atoms): from 9 s (54 k-points, light settings) to 23 s (6×6×6 k-mesh) on 4 vCPUs (AMD EPYC), summing to 84 s.", "r²SCAN single point (16 atoms, 54 k-points, spin-polarised, light settings): 17 s on 16 vCPUs (AMD EPYC).", "r²SCAN relaxation (16 atoms, 108 k-points, 6 steps): 11 s on 16 vCPUs (AMD EPYC).", "r²SCAN single point with band energies (16 atoms, 108 k-points, bands at 70 k-points): 13 s on 16 vCPUs (AMD EPYC).", "r²SCAN single point with band energies (16 atoms, 108 k-points, bands at 9 k-points): 14 s on 4 vCPUs (Intel Xeon).", "Together these used 19 vCPU-minutes."]}}